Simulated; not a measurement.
{"material": "amorphous Zn₆₃Ga₂₂Si₁₅ oxide", "family": "amorphous oxide semiconductors", "design": {"base": "Zn", "second": "Ga", "second_percent": 22, "third": "Si", "third_percent": 15, "fourth": null, "fourth_percent": 0}, "nominal_atomic_percent": {"Ga": 9.73, "O": 55.75, "Si": 6.64, "Zn": 27.88}, "method": "One cell of this glass, which learned potentials quenched from the melt and DFT then relaxed. One cell's values scatter about the glass's. Springs kept the hot anions from pairing. So fast a quench leaves more disorder than a real glass has, and the composition may really crystallise or unmix. VASP then calculated the cells in r²SCAN+rVV10 at one k-point, without spin. A cell counts as relaxed if no force is over 0.15 eV/Å. A learned potential proposes how the ions follow a strain or a field, and directions in which it slides are pinned. That can leave one cell's modulus a fifth too high. The moduli are Voigt's averages, an upper bound. Neighbours are counted within 1.32 times the cation's usual distance to its three nearest anions, and their means are over the cations. The mean bond length averages each kind of bond's median. The formation energy is from the elements' crystals and molecules, whose runs had their own cutoff and k-meshes, with no correction. The electrons' responses are plain r²SCAN's. ε∞ is from our DFT code, by perturbation theory on a 3×3×3 mesh, with the cells as VASP had relaxed them. The ions' part of κ is VASP's, with Born charges from a finite field at one k-point. The spectrum is VASP's, of independent electrons on a 3×3×3 mesh, with the empty bands raised by HSE06's shift. Tauc's line is fitted where α is 30,000 to 200,000 per cm, and no gap is given where it ends well below the cells' lowest transitions. The index is at 633 nm, from our DFT code's ε∞, with that spectrum's dispersion.", "check_against_measurements": {"summary": "Against measurements on dense films and bulk glasses of oxides and oxynitrides, this method's mean error, and its root-mean-square error in a change, were: density 1% low and 5% (45 cases); Young's modulus 18% low and 21% (29 cases); index 1% high and 3% (34 cases); dielectric constant κ 3% low and 37% (76 cases); Tauc gap 13% low and 23% (31 cases, and 1 with no value). Over amorphous materials of all sorts, they were 1% high and 2% for 50 bond lengths, and 1% high and 13% for 53 coordination numbers. No formation energy or thermal conductivity was compared. Those cases had ε∞ from VASP's finite field at one k-point, so the index and κ with our DFT code's ε∞ haven't been compared with measurements.", "properties": {"density": {"bar": "met", "least_change_taken_as_resolved": "12%"}, "Young's modulus": {"bar": "missed, with an error in a change of 21% (23% among films), against a bar of 11% and 64% for predicting no change", "least_change_taken_as_resolved": "26%"}, "refractive index": {"bar": "missed, with an error in a change of 4.1% among films, against a bar of 3.5% and 19% for predicting no change", "least_change_taken_as_resolved": "7%"}, "dielectric constant κ": {"bar": "missed, with an error in a change of 37% (45% among films), against a bar of 15% and 90% for predicting no change", "least_change_taken_as_resolved": "57%"}, "mean bond length": {"bar": "missed, with an error in a change of 2.7% among films, against a bar of 2% and 22% for predicting no change", "least_change_taken_as_resolved": "4%"}, "mean coordination number": {"bar": "missed, with an error in a change of 13% (15% among films), against a bar of 10% and 69% for predicting no change", "least_change_taken_as_resolved": "17%"}}}, "atoms_in_the_cell": {"Ga": 10, "O": 57, "Si": 7, "Zn": 28}, "density_g_per_cm3": 4.884, "youngs_modulus_gpa": 95.316, "mean_coordination": 4.267, "mean_bond_length_angstrom": 1.908, "formation_energy_ev_per_atom": -1.948, "static_dielectric_constant": 11.003, "refractive_index": 1.901, "bulk_modulus_gpa": 102.494, "shear_modulus_gpa": 35.433, "electronic_dielectric_constant": 3.498, "hse06_gap_between_levels_at_gamma_ev": 2.767, "failures": [], "structure_from_the_learned_potential": {"cubic_cell_side_angstrom": 10.792, "positions_angstrom": {"Ga": [[3.94, 7.779, 6.604], [6.959, 0.879, 9.428], [1.45, 0.443, 7.745], [10.119, 6.852, 8.226], [7.543, 6.226, 10.548], [9.316, 2.045, 1.198], [5.819, 8.609, 10.276], [5.288, 4.944, 2.503], [4.314, 10.551, 8.192], [9.616, 1.47, 9.061]], "O": [[10.086, 3.184, 8.733], [7.003, 4.654, 3.684], [0.147, 5.505, 9.577], [4.704, 5.775, 4.313], [2.962, 7.009, 9.935], [8.453, 1.334, 10.517], [7.432, 4.469, 9.784], [1.557, 1.709, 6.428], [5.69, 1.894, 10.666], [8.444, 0.345, 8.186], [0.549, 10.02, 6.706], [3.289, 1.983, 1.026], [6.349, 2.142, 8.143], [9.785, 5.323, 6.932], [10.333, 9.018, 1.608], [0.539, 5.697, 2.366], [10.58, 8.529, 9.154], [0.409, 0.576, 9.276], [1.464, 3.316, 10.374], [3.509, 5.139, 1.992], [9.438, 3.818, 1.334], [7.496, 8.2, 10.603], [2.338, 7.927, 2.524], [1.966, 0.071, 3.467], [8.155, 7.049, 4.446], [5.174, 0.325, 6.615], [8.373, 6.599, 8.821], [2.155, 9.762, 10.571], [4.936, 8.82, 1.103], [7.983, 9.639, 5.019], [0.99, 3.117, 3.27], [5.767, 8.008, 6.297], [4.196, 4.657, 9.692], [0.178, 1.107, 1.235], [5.738, 10.215, 9.321], [5.207, 0.449, 2.055], [10.095, 0.624, 4.171], [3.344, 9.056, 7.827], [2.829, 8.043, 5.195], [7.288, 9.636, 2.293], [5.083, 9.312, 3.755], [3.054, 1.042, 8.601], [8.251, 1.793, 2.739], [10.416, 8.343, 4.457], [8.938, 6.47, 1.095], [1.553, 5.354, 4.689], [1.032, 7.084, 7.361], [5.358, 3.0, 2.334], [6.843, 1.873, 5.38], [5.497, 7.075, 9.254], [9.036, 8.087, 6.766], [1.689, 4.138, 7.87], [4.617, 3.002, 6.419], [6.89, 5.333, 6.552], [9.861, 4.35, 4.259], [3.93, 6.101, 7.456], [6.376, 5.734, 1.244]], "Si": [[5.821, 1.876, 6.604], [0.676, 4.013, 9.135], [0.564, 4.639, 3.607], [4.914, 1.834, 1.296], [4.103, 6.179, 9.121], [5.673, 9.709, 2.288], [8.918, 8.299, 5.152]], "Zn": [[0.203, 9.669, 10.679], [2.903, 2.802, 7.236], [9.847, 2.478, 3.891], [8.51, 8.369, 1.403], [2.94, 6.312, 3.546], [0.149, 10.496, 2.65], [5.808, 3.591, 9.66], [1.791, 8.237, 8.884], [5.058, 4.866, 6.099], [9.601, 9.649, 7.803], [8.114, 5.016, 2.168], [6.787, 2.742, 3.697], [0.386, 7.612, 2.703], [8.249, 0.076, 3.595], [8.47, 4.585, 8.204], [3.093, 9.314, 3.718], [1.017, 8.293, 5.869], [10.439, 5.318, 0.64], [0.965, 0.514, 5.11], [6.085, 9.765, 5.455], [7.004, 7.06, 7.563], [1.877, 1.738, 2.368], [2.05, 1.062, 10.482], [6.312, 6.711, 4.674], [2.966, 8.29, 0.755], [2.915, 4.221, 0.479], [0.932, 5.293, 6.5], [8.508, 5.22, 5.373]]}}, "structure_relaxed_by_dft": {"cubic_cell_side_angstrom": 10.733, "positions_angstrom": {"Ga": [[3.881, 7.783, 6.623], [6.911, 0.853, 9.393], [1.466, 0.402, 7.709], [10.014, 6.783, 8.147], [7.554, 6.143, 10.541], [9.316, 2.021, 1.138], [5.814, 8.506, 10.213], [5.322, 4.906, 2.555], [4.233, 10.527, 8.259], [9.523, 1.458, 8.909]], "O": [[10.006, 3.174, 8.623], [7.0, 4.516, 3.733], [0.137, 5.484, 9.497], [4.742, 5.851, 4.254], [2.914, 6.93, 9.885], [8.45, 1.255, 10.433], [7.453, 4.36, 9.845], [1.601, 1.681, 6.4], [5.691, 1.821, 10.65], [8.328, 0.328, 8.059], [0.519, 9.95, 6.644], [3.285, 1.988, 1.02], [6.311, 2.162, 8.119], [9.684, 5.302, 6.825], [10.293, 9.003, 1.598], [0.645, 5.65, 2.306], [10.461, 8.461, 9.092], [0.35, 0.54, 9.188], [1.422, 3.303, 10.313], [3.536, 5.071, 1.994], [9.452, 3.785, 1.362], [7.5, 8.139, 10.542], [2.329, 7.907, 2.505], [2.045, 0.089, 3.463], [7.909, 7.055, 4.401], [5.048, 0.374, 6.652], [8.289, 6.511, 8.789], [2.13, 9.709, 10.479], [4.919, 8.74, 1.098], [7.958, 9.623, 4.996], [1.018, 3.097, 3.321], [5.714, 8.07, 6.326], [4.165, 4.583, 9.621], [0.278, 1.127, 1.194], [5.703, 10.125, 9.29], [5.111, 0.404, 2.145], [10.095, 0.631, 4.094], [3.232, 9.069, 7.81], [2.822, 8.02, 5.166], [7.279, 9.607, 2.236], [5.168, 9.098, 3.75], [3.011, 1.115, 8.629], [8.229, 1.755, 2.672], [10.299, 8.195, 4.411], [8.96, 6.425, 1.155], [1.563, 5.36, 4.663], [1.006, 7.042, 7.304], [5.344, 2.95, 2.359], [6.781, 1.716, 5.364], [5.451, 6.995, 9.199], [8.899, 8.011, 6.722], [1.685, 4.127, 7.808], [4.607, 3.047, 6.338], [6.881, 5.169, 6.69], [9.787, 4.401, 4.166], [3.887, 6.073, 7.394], [6.406, 5.761, 1.335]], "Si": [[5.757, 1.898, 6.59], [0.653, 3.992, 9.052], [0.584, 4.634, 3.581], [4.893, 1.788, 1.326], [4.056, 6.108, 9.055], [5.669, 9.623, 2.269], [8.807, 8.217, 5.105]], "Zn": [[0.166, 9.622, 10.584], [2.921, 2.804, 7.216], [9.79, 2.498, 3.809], [8.49, 8.306, 1.411], [2.932, 6.273, 3.485], [0.271, 10.453, 2.593], [5.796, 3.561, 9.633], [1.721, 8.16, 8.847], [5.123, 4.918, 5.973], [9.524, 9.582, 7.732], [8.144, 4.975, 2.249], [6.769, 2.619, 3.688], [0.371, 7.549, 2.641], [8.285, 0.048, 3.533], [8.32, 4.537, 8.115], [3.125, 9.258, 3.702], [0.988, 8.225, 5.795], [10.436, 5.266, 0.619], [0.974, 0.506, 5.09], [6.171, 9.885, 5.636], [6.95, 7.004, 7.495], [1.983, 1.78, 2.439], [1.915, 1.125, 10.466], [5.999, 7.292, 4.398], [2.936, 8.251, 0.727], [2.905, 4.177, 0.481], [0.881, 5.255, 6.442], [8.3, 5.205, 5.272]]}}, "run_times": ["r²SCAN response to a field in our DFT code, 4 runs (99 to 104 atoms): 22 to 31 s each on one H100."]}